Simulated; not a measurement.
{"formula": "Ag2GaGeS4", "space_group": "I-4", "property": "relaxed structure and formation energy", "method": {"name": "r²SCAN", "program": "dft", "known_error": "On compounds other than oxides and halides in our tests, it missed measured formation enthalpies by 0.06 eV per atom and volumes by 1.6% on average. Its competing phases and elements may have used any of our builds. Put on one zero, their energies agreed within 0.13 meV per atom in nine of ten, but about one magnetic run in fifty ended in another state."}, "notes": ["A learned potential took the relaxation's first steps, and DFT finished it. No distortion of lower symmetry was looked for, except any that an order of spins or orbitals brings, so the crystal may be unstable against one.", "The hull is built from a list of measured and predicted phases of these elements, in the same method. Most of those were relaxed by a learned potential and then loosely by DFT, which in a few left the potential's cell as it was.", "In our tests the cohesive energies of 22 transition metals missed by 0.4 eV per atom on average, and a compound carries its elements' errors in proportion.", "The states at the Fermi level are averaged over about 0.1 eV.", "A label such as Ag1 counts that element's sites, in the structure's order.", "Our list of phases has no other structure of this formula, so none was compared."], "caution": "Some of these results are doubtful; see the notes after them.", "structure": {"cell": {"a": 5.771, "c": 10.85}, "sites": [["Ag", "2a", 0, 0, 0], ["Ag", "2c", 0, 0.5, 0.25], ["Ga", "2b", 0, 0, 0.5], ["Ge", "2d", 0, 0.5, 0.75], ["S", "8g", 0.221, 0.2397, 0.6209]], "relaxed_in": "r²SCAN", "before_relaxation": {"source": "a calculated one from the Alexandria database", "space_group": "I-4", "cell": {"a": 5.801, "c": 11.018}, "sites": [["Ag", "2a", 0, 0, 0], ["Ag", "2c", 0, 0.5, 0.25], ["Ga", "2b", 0, 0, 0.5], ["Ge", "2d", 0, 0.5, 0.75], ["S", "8g", 0.2227, 0.2402, 0.6215]]}}, "values": {"formation_energy_eV_per_atom": -0.356, "energy_above_hull_meV_per_atom": 112, "cohesive_energy_eV_per_atom": 3.39, "band_gap_eV": 0.0, "states_at_fermi_level_per_eV_per_atom": 0.26, "unenhanced_sommerfeld_coefficient_mJ_per_K2_per_mol_of_atoms": 0.61, "density_g_per_cm3": 4.47, "volume_Å3_per_atom": 22.58, "magnetic_order": "ferromagnetic", "kind_of_order_is_decided_in_this_method": false, "net_moment_μB_per_formula_unit": 0.88, "dimensions_of_bonding": 3, "is_polar": false, "nearest_neighbours_Å": {"Ga–S": 2.29, "Ge–S": 2.42, "Ag–S": 2.54}, "neighbours": {"Ag1": "4 S at 2.56 Å [AgS₄ tetrahedron, angles 105 to 118°]", "Ag2": "4 S at 2.54 Å [AgS₄ tetrahedron]", "Ga": "4 S at 2.29 Å [GaS₄ tetrahedron]", "Ge": "4 S at 2.42 Å [GeS₄ tetrahedron]", "S": "1 Ga at 2.29 Å, 1 Ge at 2.42 Å and 2 Ag at 2.54 and 2.56 Å"}, "shortest_distances_of_other_pairs_Å": {"Ag–Ag": 3.96, "Ag–Ga": 3.96, "Ag–Ge": 3.96, "Ga–Ge": 3.96}, "lowest_mixture_of_other_formulas": [{"formula": "AgGaGeS4", "space_group": "I-4", "share_of_atoms": 0.875, "formation_energy_eV_per_atom": -0.535, "structure_is_from": "Alexandria"}, {"formula": "Ag", "share_of_atoms": 0.125}], "energy_above_that_mixture_meV_per_atom": 112}, "notes_on_the_results": {"notes": ["In a separate calculation of its elastic constants at 0 K, a strain lowered the structure's energy, so it came out mechanically unstable. These values are for it undistorted.", "Through its 4 S, each Ag shares corners with 4 Ag (Ag–S–Ag 102°), 4 Ga and 4 Ge. Through its 4 S, Ga shares corners with 8 Ag and 4 Ge. Through its 4 S, Ge shares corners with 8 Ag and 4 Ga.", "The formation energy is relative to fcc Ag, α-Ga, diamond Ge and orthorhombic S₈.", "The magnetic order is undecided, since the lowest states are too close to rank with confidence. DFT often gives a metal weak moments that the real one lacks, so this one's may not be real.", "It has no gap, as the valence and conduction bands overlap, by at least 0.67 eV."]}, "run_times": {"relaxation_and_ground_state": ["The learned potential PET-MAD, first guess at the structure, which DFT may not use (8 atoms): 16 s on 4 vCPUs (AMD EPYC).", "r²SCAN single point, 6 runs (8 atoms): from 11 s (200 k-points, spin-polarised, light settings) to 49 s (576 k-points) on 4 vCPUs, summing to 2.2 min.", "r²SCAN single point, 3 runs (spin-polarised): from 9 s (16 atoms, 100 k-points, light settings) to 13 s (16 atoms, 108 k-points, light settings) on 16 vCPUs (AMD EPYC), summing to 34 s.", "r²SCAN relaxation, 2 runs (8 atoms, 200 k-points): 5 s (5 steps) and 12 s (spin-polarised, 4 steps) on 16 vCPUs (AMD EPYC).", "r²SCAN single point with band energies, 5 runs (8 atoms, 576 k-points, spin-polarised): from 12 s (bands at 34 k-points) to 88 s (bands at 642 k-points) on 16 vCPUs, summing to 2.6 min.", "Together these used 65 vCPU-minutes."]}}